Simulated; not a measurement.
{"formula": "Sc2MnGe2", "space_group": "P4/mbm", "property": "altermagnetism and spin splitting", "method": {"name": "r²SCAN", "program": "dft", "known_error": "Its classing of a given order agreed with a second analysis for all 137 antiferromagnets in our tests, and r²SCAN overstated the largest splitting by 40% in the one metal that we set against photoemission (Yang et al., arXiv:2405.12575)."}, "notes": ["The remaining notes are on the crystal's structure and ground state.", "r²SCAN can give a metal moments that are too large, or that the real one lacks, and can choose the wrong order."], "structure": {"cell": {"a": 6.706, "c": 4.038}, "sites": [["Sc", "4g", 0.1718, 0.6718, 0], ["Mn", "2b", 0, 0, 0.5], ["Ge", "4h", 0.3654, 0.8654, 0.5]], "relaxed_in": "r²SCAN", "starting_structure": "a calculated one from the Alexandria database"}, "values": {"is_altermagnet": true, "largest_spin_moment_within_a_sphere_μB": 3.73, "wave_type": "g", "mean_splitting_in_the_top_1_eV_of_filled_states_eV": 0.057, "mean_splitting_in_the_bottom_1_eV_of_empty_states_eV": 0.044, "largest_splitting_in_those_filled_states_eV": 0.525, "largest_spin_polarisation_of_a_current_percent": 0, "is_clearly_below_other_sorts_of_order": false, "best_other_order_less_best_altermagnet_meV_per_magnetic_atom": -0.1}, "ground_state": {"method": "r²SCAN", "program": "dft", "energy_above_hull_meV_per_atom": 25, "magnetic_order": "antiferromagnetic"}, "notes_on_the_results": {"notes": ["In the calculated order, spins are parallel out to 4.04 Å, and opposed in all of the Mn–Mn pairs at 4.74 Å and in all at 6.23 Å. The real crystal's pattern can be another.", "It is an altermagnet, of g-wave type. No translation or inversion takes one spin's atoms to the other's, but a twofold rotation does. So the two spins' bands are split, with a sign that changes across four surfaces through Γ. Of the orders that were searched, the best that isn't an altermagnet lies 9.5 meV per Mn higher. That compares the best order of each sort on the structure and k-points of the search's rougher runs, and so leaves out what each gains by relaxing. An order that alternates from cell to cell is no altermagnet. For each of the 5 distinct ways to double the cell, the one that is most like this order was also run, with no atom moved from this order's own relaxed structure. The lowest of those, which alternates across the (100) planes, lies within 4 meV per Mn of it, which is too close to rank. The energy that is given for the best other order counts the lowest of the doubled cells too.", "The splittings leave out spin–orbit coupling, and are between each band and the same band of the other spin at its k-point. A mean splitting is over a mesh of 1,009 k-points that is skewed to keep off the planes where symmetry allows no splitting. The largest splitting found in the top 1 eV of the filled states is 0.53 eV, between −0.60 and −0.07 eV from the Fermi level, at a point near k = (0.29, 0.14, 0). Bands are paired in order of energy, which understates a splitting where they cross. By its symmetry, a current is unpolarised in every direction. Here k is in the reciprocal axes of the conventional cell."]}, "run_times": {"this_property": ["r²SCAN single point with band energies (10 atoms, 504 k-points, bands at 504 k-points, spin-polarised): 51 s on 16 vCPUs (Intel Xeon).", "r²SCAN single point (10 atoms, 192 k-points, spin-polarised): 30 s on 4 vCPUs (Intel Xeon).", "r²SCAN single point, 5 runs (20 atoms, 96 k-points, spin-polarised): 21 to 49 s each on 16 vCPUs (Intel Xeon), summing to 2.8 min.", "Together these used 60 vCPU-minutes."]}}